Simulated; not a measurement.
{"formula": "BaRh2Si9", "space_group": "C2/c", "property": "point defect", "of": {"defect": "Si vacancy", "site": ["Si", "4e", 0, 0.7504, 0.25]}, "method": {"name": "DD-RSH-CAM supercell at one k-point, with the atoms held where r²SCAN left them after a search in PBEsol, and corrected for its size", "program": "VASP 6.6.1, with our DFT code for the band gap and the permittivities, and pydefect 0.10.1 for the correction"}, "notes": ["VASP then ran DD-RSH-CAM on one of the defect's structures and on the perfect cell, with the atoms held. Those are the states that were stable in r²SCAN or might become so, and the hybrid hasn't tested any other charge. The valence-band top is the perfect cell's highest level, moved by r²SCAN's step from its k-point to the true top, and the gap of 0.2 eV is DD-RSH-CAM's by our DFT code. DD-RSH-CAM's share of exact exchange falls from 100% at short range to 4% at long range, which is the inverse of the crystal's electronic permittivity, and is half way between at 0.4 Å. Where a band edge is made of d levels whose shell isn't full, DD-RSH-CAM's gap can be far too wide: by 1 to 3 eV in the monoxides from MnO to NiO (Liu et al., 2020, J. Phys.: Condens. Matter 32, 015502). In our tests it is 0.7 eV too wide in TiO₂, whose shell is empty, and in LiCoO₂, whose cobalt has no moment, it is 6.5 eV where HSE06 gives 4.2.", "The remaining notes are on the crystal's structure and ground state.", "In an intermetallic compound, boride, carbide or silicide of a transition metal, the gap in r²SCAN can be too wide as well as too narrow."], "caution": "Some of these results are doubtful; see the notes after them.", "values": {"host_band_gap_eV": 0.17, "stable_charges": [0], "transition_levels": []}, "structure": {"cell": {"a": 6.235, "b": 21.366, "c": 6.249, "beta": 90.36}, "sites": [["Ba", "4e", 0, 0.1869, 0.25], ["Rh", "4e", 0, 0.569, 0.25], ["Rh", "4e", 0, 0.9318, 0.25], ["Si", "4e", 0, 0.7504, 0.25], ["Si", "8f", 0.0006, 0.3402, 0.5248], ["Si", "8f", 0.1264, 0.0435, 0.1113], ["Si", "8f", 0.128, 0.4555, 0.3889], ["Si", "8f", 0.2267, 0.159, 0.7528]], "relaxed_in": "r²SCAN", "starting_structure": "a calculated one from the Materials Project"}, "ground_state": {"method": "r²SCAN", "program": "our DFT code", "energy_above_hull_meV_per_atom": 11, "magnetic_order": "none"}, "notes_on_the_results": {"notes": ["Those differ slightly, which adds to the error of any difference between the runs, and can by itself fail a check.", "Charges from +2 to −2 were calculated, in a supercell of 96 atoms whose images lie 12.5 Å apart. There, at one mean-value k-point, away from Γ, VASP relaxed 15 defect structures with PBEsol, and then, with r²SCAN, the best at each charge that the defect held. A relaxation stops, often at its first step in the second functional, once it is predicted to gain under 4 meV more in the first or 8 meV in the second, and that gain is counted. One that runs out of steps may have up to 50 meV left. The size correction (after Kumagai and Oba) uses a static permittivity of 30 to 45 by axis, from our DFT code's perturbation theory with r²SCAN. That functional gives this crystal a direct gap of only 0.30 eV, so the permittivity is a rough one, from a coarse k-mesh that avoids the points of high symmetry. Of three sites it is on the one that is lowest at a charge of 0, by 1.03 and 1.25 eV in PBEsol. Its other charges were started only there, and on another site its levels may differ. Of the five sites that Si has, only three were calculated.", "The defect is neutral at every Fermi level, with no level found in the gap. No positive state was found to be stable in the gap. No negative state was found to be stable in the gap.", "Counting from the valence-band top, the study from r²SCAN's energies, in HSE06's gap of 0.3 eV, has no level in the gap.", "At a charge of 0, its 4 nearest Si (at first 2.39 Å away) move about 0.05 Å inwards."], "on_the_method": {"known_error": "This sort of defect wasn't checked systematically, but donors' levels deeper than 0.1 eV were 0.4 eV from measured ones on average, and anion vacancies' 0.2 eV."}}, "run_times": {"this_property": ["Our DFT code, r²SCAN DFPT permittivity and Born charges with their ground state (24 atoms, 96 k-points, further k-points of its own for the field's response): 3.2 min on 16 vCPUs (AMD EPYC 9R45).", "Our DFT code, RPA@r²SCAN dielectric matrix at one q-point with its ground state (24 atoms, 3 k-points, 1,737 empty bands, 150 eV screening cutoff): 1.7 min on 16 vCPUs (Intel Xeon).", "Our DFT code, DD-RSH-CAM single point (24 atoms, 36 k-points): 2.1 min on 32 vCPUs (Intel Xeon).", "Our DFT code, DD-RSH-CAM's screened stand-in single point with band energies, 3 runs (24 atoms, 36 k-points): from 2.9 min (bands at 5 k-points) to 4.9 min (bands at 10 k-points) on 32 vCPUs (Intel Xeon), summing to 12 min.", "Our DFT code, r²SCAN single point (24 atoms, 24 k-points): 6 s on 4 vCPUs (AMD EPYC 9R45).", "Our DFT code, HSE06 single point with band energies, 3 runs (24 atoms, 36 k-points): from 2.4 min (bands at 5 k-points) to 3.9 min (bands at 10 k-points) on 32 vCPUs, summing to 8.8 min.", "Our DFT code, r²SCAN single point with band energies (24 atoms, 48 k-points, bands at 4 k-points): 24 s on 4 vCPUs (Intel Xeon Platinum 8375C).", "Our DFT code, r²SCAN DFPT permittivity and Born charges with their ground state (24 atoms, 36 k-points): 35 min on 4 vCPUs (Intel Xeon).", "Our DFT code, r²SCAN DFPT Γ-point phonons with their ground state (24 atoms, 36 k-points): 3.8 min on one H100 GPU.", "pydefect, finite-size charge corrections, 10 runs: 2 to 4 s each on 4 vCPUs, summing to 28 s.", "Its runs, timed or not, include those on the perfect crystal, and the semilocal search for the defect's structures."]}}